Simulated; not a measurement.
{"formula": "CsLaCuF6", "space_group": "Imma", "property": "electric field gradients and quadrupole couplings", "method": {"name": "r²SCAN+U (U = 3 eV on Cu)", "program": "dft", "known_error": "In our tests on 74 crystals, none a known magnet or with a U, 83 quadrupole couplings lay typically 10% from the measured ones, but small ones can be far off, and in four salts with nearly degenerate d orbitals Fe's Mössbauer splittings were mostly 1.6 to 3 times too large."}, "notes": ["The gradients are for atoms at rest. Vzz is the tensor's principal value of largest size. A coupling is the size of eQVzz/h, for the isotope's tabulated quadrupole moment Q (Stone, IAEA, INDC(NDS)-0833, 2021). A site's number counts its element's sites in the structure's order.", "The gradients are those of the magnetic state, whose order, uneven filling of the orbitals or slight distortion can give a site a gradient or an asymmetry that the structure's symmetry forbids. Where it makes a site's atoms differ, the largest is given. An NQR line leaves out the hyperfine field of that order, which would split it.", "The remaining notes are on the crystal's structure and ground state.", "In our tests on five chlorides and bromides, the gap in r²SCAN with a U was up to 1.5 eV too narrow. We have tested no fluoride, whose gap may be several eV too narrow.", "r²SCAN+U can choose the wrong magnetic order, or give one to a crystal that really has none."], "caution": "Some of these results are doubtful; see the notes after them.", "structure": {"cell": {"a": 7.883, "b": 7.873, "c": 10.184}, "sites": [["Cs", "4e", 0, 0.25, 0.6697], ["La", "4c", 0.25, 0.25, 0.25], ["Cu", "4a", 0, 0, 0], ["F", "4e", 0, 0.25, 0.1033], ["F", "4e", 0, 0.25, 0.3778], ["F", "16j", 0.1784, 0.0154, 0.8688]], "relaxed_in": "r²SCAN+U (U = 3 eV on Cu)", "starting_structure": "a calculated one from the Alexandria database"}, "values": {"sites": {"Cs": {"Vzz_1e21_V_per_m2": 3.57, "asymmetry": 0.14, "isotope": "133Cs", "quadrupole_coupling_size_MHz": 0.296, "highest_NQR_line_MHz": 0.063}, "La": {"Vzz_1e21_V_per_m2": 8.7, "asymmetry": 0.86, "isotope": "139La", "quadrupole_coupling_size_MHz": 43.3, "highest_NQR_line_MHz": 8.55}, "Cu": {"Vzz_1e21_V_per_m2": -22.9, "asymmetry": 0.06, "Vzz_axis": "at 89° to its shortest bond (to F)", "isotope": "63Cu", "quadrupole_coupling_size_MHz": 122, "highest_NQR_line_MHz": 61.0}, "F1": {"Vzz_1e21_V_per_m2": -2.61, "asymmetry": 0.99}, "F2": {"Vzz_1e21_V_per_m2": 1.03, "asymmetry": 0.24}, "F3": {"Vzz_1e21_V_per_m2": 7.18, "asymmetry": 0.22}}}, "ground_state": {"method": "r²SCAN+U", "program": "dft", "energy_above_hull_meV_per_atom": 72, "magnetic_order": "antiferromagnetic"}, "notes_on_the_results": {"notes": ["Among the atoms of Cu, Vzz lies along 2 different directions.", "By Löwdin's projections, Cu's d orbitals hold 9.16 electrons, and dxy + dx²−y² − (dxz + dyz)/2 − dz² is −0.77, with z along the axis of Vzz. These counts move charge from anions to cations, so they compare only between sites with like neighbours, and to about 0.03 electron. A positive imbalance makes Vzz more positive, but uneven p orbitals, which aren't counted, often outweigh it.", "Where the asymmetry is near 1, Vzz's sign and axis say little.", "The remaining notes are on the crystal's structure and ground state.", "The electrons with a U may settle in several states, and this is the lowest that a search found in this cell."]}, "run_times": {"this_property": ["r²SCAN+U single point with electric field gradients (18 atoms, 5×5×5 k-mesh, spin-polarised): 34 s on 16 vCPUs (Intel Xeon).", "r²SCAN+U single point (18 atoms, 5×5×5 k-mesh, spin-polarised): 31 s on 16 vCPUs (Intel Xeon).", "Together these used 17 vCPU-minutes."]}}